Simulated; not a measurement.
{"capacitor": "A film of wurtzite AlN (0001), 8 cation planes thick, at the polar bulk's lattice, between LaO-ended LaNiO₃(001) electrodes", "model": "It's a periodic stack at 0 K, which starts as one domain with abrupt, coherent interfaces, though the search may move their outermost anions. One slab of the electrode joins the film's top to the next image's bottom, which shorts the capacitor. The cell's area is 41.6 Å², each plane has 5 of the film's cations, and the electrodes are strained onto it. Unless a change is named, the film starts stoichiometric, in whole bilayers. Polarisation is counted from the flat, layered form's, so it points to the metal-polar face.", "method": "Plane-wave PAW DFT in VASP 6.6.1 at 520 eV, with 4 irreducible k-points, Gaussian smearing of 0.15 eV and no spin. For each face the learned potential PET-MAD proposed structures, from a basin-hopping search of the registry and the outermost atoms' places, at one orientation of the electrode. Where it found several low ones, they were ranked by three DFT steps each, in a film of 6 cation planes whose middle was held as in the bulk. The whole stack's atoms and its third cell vector were then relaxed in r²SCAN+rVV10, with PET-MAD proposing the steps. Every other method is a single point on that structure. A barrier is the distance from the Fermi level to the film's band edge, extrapolated to its outermost cations along the straight line of the electrostatic potential at its middle's atoms, whose slope is the field. In a polar (001) fluorite that line is fitted with a tail from each face, which falls to 31% a plane, so its field is the one that the middle would have without the faces' distortions. r²SCAN+rVV10's edges are those of a crystal that repeats the film's middle, on a Γ-centred mesh and without spin–orbit coupling. Each other method's edges are those, moved by its difference from r²SCAN+rVV10 in the bulk. r²SCAN+rVV10, PBEsol, LDA and RPBE, whose gaps are too small, are each self-consistent in the whole stack. The values with HSE06's edges keep r²SCAN+rVV10's potential and Fermi level in the stack. The polarisation is the Berry phase of the crystal that repeats the middle, and the displacement field adds the electrons' response to the film's field, by PBEsol's optical permittivity. A layer's offset is null where it lacks a fifth or more of the bulk's anions. A contact is a pair within 1.2 times the sum of its covalent radii, and isn't a bond where anions lie between two metals.", "known_errors": "These ideal interfaces miss our marks against measured ones, which are rough, oxidised and full of defects. Our 52 barriers with HSE06's edges are a mean of 0.6 eV (28%) off, counting three that we couldn't calculate as wholly wrong, and their changes between electrodes 0.47 eV (94%), with 71% of signs right. In GaN the Fermi level always came out too near the valence band, by up to 1.2 eV. In our own tests, HSE06 in the whole stack differed from its edges alone by a mean of 0.15 eV, and by up to 0.7 (25%). An electrode twice as thick moved two stacks' barriers by up to 0.07 eV (3%), and Quantum ESPRESSO matched VASP's PBEsol barriers to a mean of 0.01 eV (under 1%). The barriers' changes on switching also miss our mark. Eight are a mean of 0.7 eV (130%) from measured ones, which is worse than guessing no change. SrRuO₃'s screening length on BaTiO₃ is 2.1 and 3.4 times two measured ones. An electrode twice as thick moved two stacks' changes by 0.05 eV (14 and 10%). Faces of nearly the same energy can have very different barriers, and the search can miss a lower one. Between HfO₂, Hf₀.₅Zr₀.₅O₂ and ZrO₂ on one electrode, beyond the usual shift between those films, 30% of the barriers differed by over 0.25 eV (14% of their mean), and the worst by 2.5 eV, which can reverse the change on switching. So such a difference may come from the face that was found, and not from the film or electrode.", "numerical_checks": "The relaxation took 7 DFT points, and left a largest force of 0.028 eV/Å. A single point with spin ended with moments of up to 1.07 µB, on Ni, and an energy 0.602 eV a cell lower. A finer k-mesh moves PBEsol's barriers by up to 0.026 eV (0.6% of its gap), and the voltage across the film from -3.974 to -3.985 V (by 0%). Spin moves r²SCAN+rVV10's barriers by up to 0.023 eV (0.5% of its gap), and the voltage across the film from -4.414 to -4.449 V (by 1%).", "doubts": ["Some of these results are doubtful; see the notes after them."], "the_film's_bulk": {"lattice": "stress-free", "atoms_in_its_cell": 4, "that_cell's_r²SCAN+rVV10_edges_A": [3.101, 3.101, 4.968], "angles_deg": [90.0, 90.0, 120.0], "gaps_eV": {"r²SCAN+rVV10": 4.93, "PBEsol": 4.22, "LDA": 4.32, "RPBE": 4.34, "TASK": 6.01, "HSE06": 5.67}, "the_polar_phase's_r²SCAN+rVV10_polarisation_across_the_film_uC_per_cm2": 135.2, "its_PBEsol_optical_permittivity": 4.7}, "the_electrodes": {"crystal": "cubic perovskite LaNiO₃", "face": "LaO-ended LaNiO₃(001)", "r²SCAN+rVV10_bulk_a_b_c_A": [3.795, 3.795, 3.795], "principal_strains_to_fit_the_film_percent": [0.1, -3.7], "atomic_planes": 7, "atoms_in_its_first_plane": {"O": 3, "La": 3}}, "on_switching": {"about": "The downward state is the upward one inverted. Each polarity has its own lowest interfaces, so these include any change in their bonding or registry, which a real electrode may not follow. The effective screening length is ε₀ times the barrier's change over the displacement field's, and is negative where that bonding outweighs the imperfect screening.", "either_electrode": {"electron_barrier_with_the_polarisation_pointing_away_less_towards_it_eV": {"r²SCAN+rVV10": 4.41, "PBEsol": 3.97, "LDA": 4.0, "RPBE": 4.12, "the_methods_agree_in_sign": "yes", "PBEsol_on_a_finer_k-mesh": 3.99, "r²SCAN+rVV10_with_spin": 4.45}, "r²SCAN+rVV10_effective_screening_length_A": 0.179}}, "polarised_upwards": {"outcome": "It stays polar, with 89% of the bulk's polarisation across its middle.", "between_the_outermost_cation_planes_A": 17.07, "barriers_at_the_bottom_and_top_eV": {"HSE06's edges on r²SCAN+rVV10's line-up": {"for_electrons": [4.68, 0.27], "for_holes": [0.83, 5.24]}, "r²SCAN+rVV10": {"for_electrons": [4.59, 0.17], "for_holes": [0.18, 4.6]}, "PBEsol": {"for_electrons": [4.0, 0.02], "for_holes": [0.06, 4.04]}, "LDA": {"for_electrons": [4.11, 0.12], "for_holes": [0.05, 4.05]}, "RPBE": {"for_electrons": [4.08, -0.05], "for_holes": [0.1, 4.23]}, "PBEsol_on_a_finer_k-mesh": {"for_electrons": [4.02, 0.04], "for_holes": [0.04, 4.02]}, "r²SCAN+rVV10_with_spin": {"for_electrons": [4.61, 0.16], "for_holes": [0.16, 4.61]}}, "upward_field_in_the_film_MV_per_cm": {"r²SCAN+rVV10": -25.9, "PBEsol": -23.3, "LDA": -23.4, "RPBE": -24.2}, "r²SCAN+rVV10_in_the_middle": {"upward_polarisation_of_its_structure_at_no_field_uC_per_cm2": 119.7, "upward_displacement_field_uC_per_cm2": 109.0, "strain_across_the_film_percent": -1.4}, "r²SCAN+rVV10_cation_planes_from_the_bottom": {"height_A": [0.0, 2.44, 4.9, 7.35, 9.8, 12.25, 14.7, 17.07], "cations'_offset_above_their_layer's_anions_A": [0.55, 0.5, 0.51, 0.5, 0.5, 0.5, 0.51, 0.45], "that_offset_in_the_bulk_A": [0.59, 0.59, 0.59, 0.59, 0.59, 0.59, 0.59, 0.59], "states_at_the_Fermi_level_per_eV_and_cation": [0.00084, 0.00023, 3.5e-05, 2.4e-05, 0.00011, 0.00055, 0.0035, 0.0098], "cations'_mean_Bader_charge_e": [2.38, 2.4, 2.4, 2.4, 2.4, 2.4, 2.4, 2.38]}, "r²SCAN+rVV10_interfaces": {"bottom": {"outermost_cations_to_the_electrode's_first_plane_A": 2.88, "that_plane's_buckling_A": 0.15, "outermost_non-metals'_heights_beyond_those_cations_A": {"N": [0.49, 0.55, 0.55, 0.57, 0.58]}, "contacts_from_the_film_to_the_electrode": [{"pair": "N–La", "per_nm2": 21.6, "shortest_and_mean_A": [2.62, 2.92]}, {"pair": "Al–La", "per_nm2": 21.6, "shortest_and_mean_A": [3.0, 3.43]}], "Bader_charge_of_the_electrode's_nearer_half_e_per_nm2": 3.16, "outermost_non-metals'_mean_Bader_charges_e": {"N": -2.25}, "search": "PET-MAD relaxed 192 structures, and DFT tried 2. In J/m² over the chosen one they had 0.00, 0.22 in r²SCAN+rVV10, roughly, and 0.00, 0.14 on PET-MAD."}, "top": {"outermost_cations_to_the_electrode's_first_plane_A": 2.68, "that_plane's_buckling_A": 1.53, "outermost_non-metals'_heights_beyond_those_cations_A": {"N": [-0.52, -0.52, -0.42, -0.42, -0.36]}, "contacts_from_the_film_to_the_electrode": [{"pair": "Al–O", "per_nm2": 7.2, "shortest_and_mean_A": [1.72, 1.73]}, {"pair": "Al–La", "per_nm2": 21.6, "shortest_and_mean_A": [3.66, 3.77]}], "Bader_charge_of_the_electrode's_nearer_half_e_per_nm2": -4.35, "outermost_non-metals'_mean_Bader_charges_e": {"N": -2.4}, "search": "PET-MAD relaxed 192 structures, and DFT tried 4. In J/m² over the chosen one they had 0.00, 0.04, 0.10, 0.03 in r²SCAN+rVV10, roughly, and 0.00, 0.09, 0.24, 0.29 on PET-MAD."}}, "r²SCAN+rVV10_structure": {"formula": "N40Al40O30La12Ni9", "cell_A": [[0.0, 5.371, 0.0], [-7.752, 2.685, 0.0], [1.572, -1.938, 34.776]], "only_these_atoms_are_printed": "those from 0.7 Å inside the outermost cations' planes to 3.7 Å outside", "atoms_x_y_z_A": "O -3.14 1.96 -2.95; O -5.71 4.85 -2.94; O -0.54 4.84 -2.93; La -3.13 4.75 -2.85; La -0.54 2.04 -2.79; La -5.73 2.04 -2.79; N -6.22 3.44 -0.58; N -0.01 3.44 -0.57; N -1.57 0.87 -0.55; N -4.65 6.24 -0.55; N -3.11 3.62 -0.49; Al -6.18 5.26 -0.08; Al -0.04 5.26 -0.07; Al -4.63 2.65 0.03; Al -1.60 2.65 0.04; Al -3.11 5.39 0.08; N -4.63 2.66 16.55; N -6.24 5.34 16.55; Al -4.65 6.22 16.64; N -0.04 5.31 16.65; N -3.08 5.31 16.65; Al -6.22 3.53 16.66; N -1.56 2.64 16.71; Al -3.13 3.52 17.33; Al -7.75 6.21 17.34; Al -1.56 0.85 17.38; O -7.50 6.19 19.04; O -3.38 3.50 19.04; O -1.57 0.79 19.11; La -7.03 2.84 20.38; La -3.86 5.50 20.38; La -1.56 2.81 20.56"}}, "notes_on_the_results": {"doubts": ["In this stack, the top electrode's plane 1, counted from the film, rearranged, with atoms 0.9 Å (rms) from its crystal's sites.", "In this stack, in r²SCAN+rVV10 a band edge at a face is within 0.3 eV of the Fermi level or past it, so carriers may spill into the film and screen it more than they would with the true gap."]}, "run_times": ["r²SCAN+rVV10 relaxation of the film's bulk crystal in VASP (4 atoms): 126 s on 32 vCPUs (AMD EPYC).", "r²SCAN+rVV10, PBEsol, LDA, RPBE, TASK band edges of the film's bulk crystal in VASP (4 atoms): 22 s on 32 vCPUs (AMD EPYC).", "HSE06 band edges of the film's bulk crystal in VASP (4 atoms): 49 s on 32 vCPUs (AMD EPYC).", "r²SCAN+rVV10 Berry phases and PBEsol optical permittivity of the film's bulk crystal in VASP (4 atoms): 206 s on 32 vCPUs (Intel Xeon).", "r²SCAN+rVV10 relaxation of an electrode's bulk crystal in VASP (5 atoms): 540 s on 16 vCPUs (AMD EPYC).", "search for an interface's structure with the learned potential PET-MAD, 2 runs (91 atoms): 549 to 606 s each on 32 vCPUs (AMD EPYC).", "first relaxation of a capacitor with the learned potential PET-MAD, 6 runs (111 to 131 atoms): 12 to 43 s each on 8 vCPUs (AMD EPYC, Intel Xeon).", "r²SCAN+rVV10 relaxation of a capacitor in VASP, with steps from PET-MAD, 7 runs (111 to 131 atoms): 1,363 to 5,377 s each on 32 vCPUs (AMD EPYC).", "r²SCAN+rVV10 single point of a capacitor in VASP, with Bader charges by critic2 (131 atoms): 1,482 s on 32 vCPUs (Intel Xeon).", "PBEsol, LDA, RPBE single points of a capacitor in VASP (131 atoms): 746 s on 32 vCPUs (AMD EPYC).", "PBEsol single point of a capacitor in VASP (131 atoms): 930 s on 32 vCPUs (AMD EPYC).", "r²SCAN+rVV10 single point of a capacitor with spin in VASP (131 atoms): 2,874 s on 32 vCPUs (AMD EPYC).", "single points of a capacitor in VASP, with no result: 1,182 s on 32 vCPUs (AMD EPYC).", "r²SCAN+rVV10 band edges and Berry phase of a crystal that repeats the film's middle in VASP (4 atoms): 44 s on 32 vCPUs (Intel Xeon)."]}